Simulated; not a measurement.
{"formula": "GeAsP", "space_group": "P1", "property": "effective masses", "method": {"name": "r²SCAN+rVV10 without spin–orbit coupling or phonons, as the bare bands' conductivity masses, averaged over each edge's carriers at 300 K", "program": "The DFT code and BoltzTraP2 26.3.1", "known_error": "In our tests against HSE06 with spin–orbit coupling, r²SCAN's mean masses were 8% off for the electrons of 12 semiconductors and 13% off for the holes of nine, which were mostly too light."}, "notes": ["A carrier's mass is the harmonic mean over directions.", "The distance to the next band is the least at one k-point, among the states within 0.1 eV of the edge.", "Coordinates of k are in the reciprocal axes of the conventional cell."], "caution": "The crystal's structure or ground state is in some doubt; see the notes after the results.", "values": {"electron_mass_mₑ": 0.56, "electron_masses_by_direction_mₑ": {"at 14° from [111]": 0.36, "at 12° from [11−1]": 0.52, "at 20° from [1−10]": 1.4}, "electron_mass_within_layers_mₑ": 0.66, "electron_density_of_states_mass_mₑ": 1.1, "effective_density_of_conduction_states_at_300_K_per_cm3": 2.8e+19, "conduction_bottom_at": "near k = (0.18, 0.15, −0.66)", "distance_to_the_next_conduction_band_eV": 0.52, "hole_mass_mₑ": 0.43, "hole_masses_by_direction_mₑ": {"at 17° from the normal to the ab plane": 0.17, "at 25° from [110]": 1.2, "at 21° from [1−10]": 3.4}, "hole_mass_within_layers_mₑ": 1.2, "hole_density_of_states_mass_mₑ": 0.94, "effective_density_of_valence_states_at_300_K_per_cm3": 2.3e+19, "valence_top_at": "Γ", "distance_to_the_next_valence_band_eV": 0.74}, "structure": {"cell": {"a": 4.947, "b": 5.004, "c": 6.799, "alpha": 108.84, "beta": 111.15, "gamma": 91.57}, "sites": [["Ge", "1a", 0, 0, 0], ["Ge", "1a", 0.4585, 0.9395, 0.2764], ["As", "1a", 0.6772, 0.6369, 0.0383], ["As", "1a", 0.7731, 0.404, 0.5386], ["P", "1a", 0.4118, 0.7076, 0.5156], ["P", "1a", 0.9799, 0.4349, 0.2819]], "relaxed_in": "r²SCAN+rVV10", "starting_structure": "a calculated one from the Alexandria database"}, "ground_state": {"method": "r²SCAN+rVV10", "program": "dft", "energy_above_hull_meV_per_atom": 132, "magnetic_order": "none"}, "notes_on_the_results": {"notes": ["The remaining notes are on the crystal's structure and ground state.", "At its size, the gap in r²SCAN+rVV10 is typically 20 to 40% too narrow, by our tests, and can be under half the real one."]}, "run_times": {"this_property": ["r²SCAN+rVV10 single point with band energies, 5 runs (6 atoms, 72 k-points): from 5 s (bands at 320 k-points) to 16 s (bands at 262 k-points) on 16 vCPUs, summing to 54 s.", "r²SCAN+rVV10 single point with band energies (6 atoms, 72 k-points, bands at 1 k-point): 10 s on 4 vCPUs (Intel Xeon).", "BoltzTraP2, band interpolation and Boltzmann transport (6 atoms, 3 bands, 734 irreducible k-points): 13 s on 4 vCPUs (AMD EPYC).", "Together these used 16 vCPU-minutes."]}}